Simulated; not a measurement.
{"series": "dissociative adsorption, as the site changes (reaction: SiHCl₃(g) → SiCl₃* + H*; crystal: Si; face: (110); cover of the other sites: H)", "what_changes": "the site", "about": "These values are gathered from the members' own records, and the series may have further members that aren't given here. A pair of members is compared in the methods that have both. The methods disagree on it if two put it in opposite orders, each by more than any stated margin, and it's otherwise too close to tell if one is within that margin. Signs are counted likewise. A percentage is null where the mean size is within the margin. Agreement between methods doesn't show that they're right.", "quantities": [{"quantity": "the barrier from the lowest earlier minimum on the surface to the saddle, in eV", "methods_and_checks": [{"for": ["at two bonded surface atoms (bare Si and bare Si)"], "about": "Plane-wave PAW DFT on slabs in the DFT code, with no zero-point terms. A learned potential proposed the structures, r²SCAN+rVV10 converged them, and any other method is a single point on those. This sort of step missed our check against measurements. Against 3 measured activation energies of hydrides' and HCl's sticking on Si(001) and Ge(001), with zero-point terms added and the lowest of our mechanisms for each, r²SCAN+rVV10 was off by 0.33 eV on average (98% of their mean size), and too low in each. On the same structures the error was 0.26 eV (77%) in HSE06-D3(BJ), 0.21 eV (62%) in rev-vdW-DF2, 0.19 eV (57%) in RPBE. An apparent activation energy of sticking is only a rough measure of the saddle's energy from the gas. RPBE has no dispersion term, so can put a state that dispersion binds, as it does a large adsorbed molecule, far too high. The methods' agreement is therefore also counted without it. A value “on a cluster” is a hybrid's on the slab, corrected to the named method on a cluster that is cut from it, and so isn't independent of that hybrid's."}, {"for": ["at two top atoms that face each other across a trough (bare Si and bare Si)"], "about": "Plane-wave PAW DFT on slabs in the DFT code, with no zero-point terms. A learned potential proposed the structures, r²SCAN+rVV10 converged them, and any other method is a single point on those. This sort of step missed our check against measurements. Against 3 measured activation energies of hydrides' and HCl's sticking on Si(001) and Ge(001), with zero-point terms added and the lowest of our mechanisms for each, r²SCAN+rVV10 was off by 0.33 eV on average (98% of their mean size), and too low in each. On the same structures the error was 0.26 eV (77%) in HSE06-D3(BJ), 0.21 eV (62%) in rev-vdW-DF2, 0.19 eV (57%) in RPBE. An apparent activation energy of sticking is only a rough measure of the saddle's energy from the gas. RPBE has no dispersion term, so can put a state that dispersion binds, as it does a large adsorbed molecule, far too high. The methods' agreement is therefore also counted without it."}], "members": [{"member": "at two bonded surface atoms (bare Si and bare Si)", "r²SCAN+rVV10": 0.55, "CCSD(T) on a cluster": 0.72, "HSE06-D3(BJ)": 0.57, "rev-vdW-DF2": 0.59, "RPBE": 0.68, "ωB97M-V on a cluster": 0.67}, {"member": "at two top atoms that face each other across a trough (bare Si and bare Si)", "r²SCAN+rVV10": 0.25, "HSE06-D3(BJ)": 0.26, "rev-vdW-DF2": 0.11, "RPBE": 0.37}], "agreement": {"margin": 0.03, "all methods but CCSD(T) on a cluster and RPBE and ωB97M-V on a cluster": {"on_each_member's_sign": {"agree": 2, "disagree": 0}, "on_each_pair's_order": {"agree": 1, "disagree": 0}}, "all methods": {"on_each_member's_sign": {"agree": 2, "disagree": 0}, "on_each_pair's_order": {"agree": 1, "disagree": 0}}, "HSE06-D3(BJ) against r²SCAN+rVV10": {"on_each_member's_sign": {"agree": 2, "disagree": 0}, "on_each_pair's_order": {"agree": 1, "disagree": 0}, "mean_difference": 0.015, "mean_absolute_difference_as_percent_of_the_mean_size": 3.7, "mean_absolute_difference_in_changes_between_members_as_percent_of_their_mean_size": 3.3}, "rev-vdW-DF2 against r²SCAN+rVV10": {"on_each_member's_sign": {"agree": 2, "disagree": 0}, "on_each_pair's_order": {"agree": 1, "disagree": 0}, "mean_difference": -0.05, "mean_absolute_difference_as_percent_of_the_mean_size": 22.5, "mean_absolute_difference_in_changes_between_members_as_percent_of_their_mean_size": 60.0}, "RPBE against r²SCAN+rVV10": {"on_each_member's_sign": {"agree": 2, "disagree": 0}, "on_each_pair's_order": {"agree": 1, "disagree": 0}, "mean_difference": 0.125, "mean_absolute_difference_as_percent_of_the_mean_size": 31.2, "mean_absolute_difference_in_changes_between_members_as_percent_of_their_mean_size": 3.3}}}, {"quantity": "the largest rise on the whole way from the reactants to the products, any desorption included, in eV", "methods_and_checks": [{"for": ["at two bonded surface atoms (bare Si and bare Si)"], "about": "Plane-wave PAW DFT on slabs in the DFT code, with no zero-point terms. A learned potential proposed the structures, r²SCAN+rVV10 converged them, and any other method is a single point on those. This sort of step missed our check against measurements. Against 3 measured activation energies of hydrides' and HCl's sticking on Si(001) and Ge(001), with zero-point terms added and the lowest of our mechanisms for each, r²SCAN+rVV10 was off by 0.33 eV on average (98% of their mean size), and too low in each. On the same structures the error was 0.26 eV (77%) in HSE06-D3(BJ), 0.21 eV (62%) in rev-vdW-DF2, 0.19 eV (57%) in RPBE. An apparent activation energy of sticking is only a rough measure of the saddle's energy from the gas. RPBE has no dispersion term, so can put a state that dispersion binds, as it does a large adsorbed molecule, far too high. The methods' agreement is therefore also counted without it. A value “on a cluster” is a hybrid's on the slab, corrected to the named method on a cluster that is cut from it, and so isn't independent of that hybrid's."}, {"for": ["at two top atoms that face each other across a trough (bare Si and bare Si)"], "about": "Plane-wave PAW DFT on slabs in the DFT code, with no zero-point terms. A learned potential proposed the structures, r²SCAN+rVV10 converged them, and any other method is a single point on those. This sort of step missed our check against measurements. Against 3 measured activation energies of hydrides' and HCl's sticking on Si(001) and Ge(001), with zero-point terms added and the lowest of our mechanisms for each, r²SCAN+rVV10 was off by 0.33 eV on average (98% of their mean size), and too low in each. On the same structures the error was 0.26 eV (77%) in HSE06-D3(BJ), 0.21 eV (62%) in rev-vdW-DF2, 0.19 eV (57%) in RPBE. An apparent activation energy of sticking is only a rough measure of the saddle's energy from the gas. RPBE has no dispersion term, so can put a state that dispersion binds, as it does a large adsorbed molecule, far too high. The methods' agreement is therefore also counted without it."}], "members": [{"member": "at two bonded surface atoms (bare Si and bare Si)", "r²SCAN+rVV10": 0.55, "CCSD(T) on a cluster": 0.72, "HSE06-D3(BJ)": 0.57, "rev-vdW-DF2": 0.59, "RPBE": 0.97, "ωB97M-V on a cluster": 0.67}, {"member": "at two top atoms that face each other across a trough (bare Si and bare Si)", "r²SCAN+rVV10": 0.25, "HSE06-D3(BJ)": 0.26, "rev-vdW-DF2": 0.11, "RPBE": 0.65}], "agreement": {"margin": 0.03, "all methods but CCSD(T) on a cluster and RPBE and ωB97M-V on a cluster": {"on_each_member's_sign": {"agree": 2, "disagree": 0}, "on_each_pair's_order": {"agree": 1, "disagree": 0}}, "all methods": {"on_each_member's_sign": {"agree": 2, "disagree": 0}, "on_each_pair's_order": {"agree": 1, "disagree": 0}}, "HSE06-D3(BJ) against r²SCAN+rVV10": {"on_each_member's_sign": {"agree": 2, "disagree": 0}, "on_each_pair's_order": {"agree": 1, "disagree": 0}, "mean_difference": 0.015, "mean_absolute_difference_as_percent_of_the_mean_size": 3.7, "mean_absolute_difference_in_changes_between_members_as_percent_of_their_mean_size": 3.3}, "rev-vdW-DF2 against r²SCAN+rVV10": {"on_each_member's_sign": {"agree": 2, "disagree": 0}, "on_each_pair's_order": {"agree": 1, "disagree": 0}, "mean_difference": -0.05, "mean_absolute_difference_as_percent_of_the_mean_size": 22.5, "mean_absolute_difference_in_changes_between_members_as_percent_of_their_mean_size": 60.0}, "RPBE against r²SCAN+rVV10": {"on_each_member's_sign": {"agree": 2, "disagree": 0}, "on_each_pair's_order": {"agree": 1, "disagree": 0}, "mean_difference": 0.41, "mean_absolute_difference_as_percent_of_the_mean_size": 102.5, "mean_absolute_difference_in_changes_between_members_as_percent_of_their_mean_size": 6.7}}}, {"quantity": "the saddle's energy from the gas, in eV", "methods_and_checks": [{"for": ["at two bonded surface atoms (bare Si and bare Si)"], "about": "Plane-wave PAW DFT on slabs in the DFT code, with no zero-point terms. A learned potential proposed the structures, r²SCAN+rVV10 converged them, and any other method is a single point on those. This sort of step missed our check against measurements. Against 3 measured activation energies of hydrides' and HCl's sticking on Si(001) and Ge(001), with zero-point terms added and the lowest of our mechanisms for each, r²SCAN+rVV10 was off by 0.33 eV on average (98% of their mean size), and too low in each. On the same structures the error was 0.26 eV (77%) in HSE06-D3(BJ), 0.21 eV (62%) in rev-vdW-DF2, 0.19 eV (57%) in RPBE. An apparent activation energy of sticking is only a rough measure of the saddle's energy from the gas. RPBE has no dispersion term, so can put a state that dispersion binds, as it does a large adsorbed molecule, far too high. The methods' agreement is therefore also counted without it. A value “on a cluster” is a hybrid's on the slab, corrected to the named method on a cluster that is cut from it, and so isn't independent of that hybrid's."}, {"for": ["at two top atoms that face each other across a trough (bare Si and bare Si)"], "about": "Plane-wave PAW DFT on slabs in the DFT code, with no zero-point terms. A learned potential proposed the structures, r²SCAN+rVV10 converged them, and any other method is a single point on those. This sort of step missed our check against measurements. Against 3 measured activation energies of hydrides' and HCl's sticking on Si(001) and Ge(001), with zero-point terms added and the lowest of our mechanisms for each, r²SCAN+rVV10 was off by 0.33 eV on average (98% of their mean size), and too low in each. On the same structures the error was 0.26 eV (77%) in HSE06-D3(BJ), 0.21 eV (62%) in rev-vdW-DF2, 0.19 eV (57%) in RPBE. An apparent activation energy of sticking is only a rough measure of the saddle's energy from the gas. RPBE has no dispersion term, so can put a state that dispersion binds, as it does a large adsorbed molecule, far too high. The methods' agreement is therefore also counted without it."}], "members": [{"member": "at two bonded surface atoms (bare Si and bare Si)", "r²SCAN+rVV10": 0.17, "CCSD(T) on a cluster": 0.27, "HSE06-D3(BJ)": 0.01, "rev-vdW-DF2": 0.21, "RPBE": 0.97, "ωB97M-V on a cluster": 0.19}, {"member": "at two top atoms that face each other across a trough (bare Si and bare Si)", "r²SCAN+rVV10": -0.06, "HSE06-D3(BJ)": -0.25, "rev-vdW-DF2": -0.19, "RPBE": 0.65}], "agreement": {"margin": 0.03, "all methods but CCSD(T) on a cluster and RPBE and ωB97M-V on a cluster": {"on_each_member's_sign": {"agree": 1, "disagree": 0, "too_close_to_tell": 1}, "on_each_pair's_order": {"agree": 1, "disagree": 0}}, "all methods": {"on_each_member's_sign": {"agree": 0, "disagree": 1, "too_close_to_tell": 1}, "on_each_pair's_order": {"agree": 1, "disagree": 0}}, "HSE06-D3(BJ) against r²SCAN+rVV10": {"on_each_member's_sign": {"agree": 1, "disagree": 0, "too_close_to_tell": 1}, "on_each_pair's_order": {"agree": 1, "disagree": 0}, "mean_difference": -0.175, "mean_absolute_difference_as_percent_of_the_mean_size": 152.2, "mean_absolute_difference_in_changes_between_members_as_percent_of_their_mean_size": 13.0}, "rev-vdW-DF2 against r²SCAN+rVV10": {"on_each_member's_sign": {"agree": 2, "disagree": 0}, "on_each_pair's_order": {"agree": 1, "disagree": 0}, "mean_difference": -0.045, "mean_absolute_difference_as_percent_of_the_mean_size": 73.9, "mean_absolute_difference_in_changes_between_members_as_percent_of_their_mean_size": 73.9}, "RPBE against r²SCAN+rVV10": {"on_each_member's_sign": {"agree": 1, "disagree": 1}, "on_each_pair's_order": {"agree": 1, "disagree": 0}, "mean_difference": 0.755, "mean_absolute_difference_as_percent_of_the_mean_size": 656.5, "mean_absolute_difference_in_changes_between_members_as_percent_of_their_mean_size": 39.1}}}, {"quantity": "the adsorption energy, in eV", "methods_and_checks": [{"for": ["at two bonded surface atoms (bare Si and bare Si)"], "about": "Plane-wave PAW DFT on slabs in the DFT code, with no zero-point terms. A learned potential proposed the structures, r²SCAN+rVV10 converged them, and any other method is a single point on those. This sort of step missed our check against measurements. Against 3 measured activation energies of hydrides' and HCl's sticking on Si(001) and Ge(001), with zero-point terms added and the lowest of our mechanisms for each, r²SCAN+rVV10 was off by 0.33 eV on average (98% of their mean size), and too low in each. On the same structures the error was 0.26 eV (77%) in HSE06-D3(BJ), 0.21 eV (62%) in rev-vdW-DF2, 0.19 eV (57%) in RPBE. An apparent activation energy of sticking is only a rough measure of the saddle's energy from the gas. RPBE has no dispersion term, so can put a state that dispersion binds, as it does a large adsorbed molecule, far too high. The methods' agreement is therefore also counted without it. A value “on a cluster” is a hybrid's on the slab, corrected to the named method on a cluster that is cut from it, and so isn't independent of that hybrid's."}, {"for": ["at two top atoms that face each other across a trough (bare Si and bare Si)"], "about": "Plane-wave PAW DFT on slabs in the DFT code, with no zero-point terms. A learned potential proposed the structures, r²SCAN+rVV10 converged them, and any other method is a single point on those. This sort of step missed our check against measurements. Against 3 measured activation energies of hydrides' and HCl's sticking on Si(001) and Ge(001), with zero-point terms added and the lowest of our mechanisms for each, r²SCAN+rVV10 was off by 0.33 eV on average (98% of their mean size), and too low in each. On the same structures the error was 0.26 eV (77%) in HSE06-D3(BJ), 0.21 eV (62%) in rev-vdW-DF2, 0.19 eV (57%) in RPBE. An apparent activation energy of sticking is only a rough measure of the saddle's energy from the gas. RPBE has no dispersion term, so can put a state that dispersion binds, as it does a large adsorbed molecule, far too high. The methods' agreement is therefore also counted without it."}], "members": [{"member": "at two bonded surface atoms (bare Si and bare Si)", "r²SCAN+rVV10": -0.37, "CCSD(T) on a cluster": -0.45, "HSE06-D3(BJ)": -0.56, "rev-vdW-DF2": -0.38, "RPBE": 0.29, "ωB97M-V on a cluster": -0.48}, {"member": "at two top atoms that face each other across a trough (bare Si and bare Si)", "r²SCAN+rVV10": -0.31, "HSE06-D3(BJ)": -0.51, "rev-vdW-DF2": -0.31, "RPBE": 0.28}], "agreement": {"margin": 0.03, "all methods but CCSD(T) on a cluster and RPBE and ωB97M-V on a cluster": {"on_each_member's_sign": {"agree": 2, "disagree": 0}, "on_each_pair's_order": {"agree": 1, "disagree": 0}}, "all methods": {"on_each_member's_sign": {"agree": 0, "disagree": 2}, "on_each_pair's_order": {"agree": 0, "disagree": 0, "too_close_to_tell": 1}}, "HSE06-D3(BJ) against r²SCAN+rVV10": {"on_each_member's_sign": {"agree": 2, "disagree": 0}, "on_each_pair's_order": {"agree": 1, "disagree": 0}, "mean_difference": -0.195, "mean_absolute_difference_as_percent_of_the_mean_size": 57.4, "mean_absolute_difference_in_changes_between_members_as_percent_of_their_mean_size": 16.7}, "rev-vdW-DF2 against r²SCAN+rVV10": {"on_each_member's_sign": {"agree": 2, "disagree": 0}, "on_each_pair's_order": {"agree": 1, "disagree": 0}, "mean_difference": -0.005, "mean_absolute_difference_as_percent_of_the_mean_size": 1.5, "mean_absolute_difference_in_changes_between_members_as_percent_of_their_mean_size": 16.7}, "RPBE against r²SCAN+rVV10": {"on_each_member's_sign": {"agree": 0, "disagree": 2}, "on_each_pair's_order": {"agree": 0, "disagree": 0, "too_close_to_tell": 1}, "mean_difference": 0.625, "mean_absolute_difference_as_percent_of_the_mean_size": 183.8, "mean_absolute_difference_in_changes_between_members_as_percent_of_their_mean_size": 116.7}}}, {"quantity": "the reaction energy, in eV", "methods_and_checks": [{"for": ["at two bonded surface atoms (bare Si and bare Si)"], "about": "Plane-wave PAW DFT on slabs in the DFT code, with no zero-point terms. A learned potential proposed the structures, r²SCAN+rVV10 converged them, and any other method is a single point on those. This sort of step missed our check against measurements. Against 3 measured activation energies of hydrides' and HCl's sticking on Si(001) and Ge(001), with zero-point terms added and the lowest of our mechanisms for each, r²SCAN+rVV10 was off by 0.33 eV on average (98% of their mean size), and too low in each. On the same structures the error was 0.26 eV (77%) in HSE06-D3(BJ), 0.21 eV (62%) in rev-vdW-DF2, 0.19 eV (57%) in RPBE. An apparent activation energy of sticking is only a rough measure of the saddle's energy from the gas. RPBE has no dispersion term, so can put a state that dispersion binds, as it does a large adsorbed molecule, far too high. The methods' agreement is therefore also counted without it. A value “on a cluster” is a hybrid's on the slab, corrected to the named method on a cluster that is cut from it, and so isn't independent of that hybrid's."}, {"for": ["at two top atoms that face each other across a trough (bare Si and bare Si)"], "about": "Plane-wave PAW DFT on slabs in the DFT code, with no zero-point terms. A learned potential proposed the structures, r²SCAN+rVV10 converged them, and any other method is a single point on those. This sort of step missed our check against measurements. Against 3 measured activation energies of hydrides' and HCl's sticking on Si(001) and Ge(001), with zero-point terms added and the lowest of our mechanisms for each, r²SCAN+rVV10 was off by 0.33 eV on average (98% of their mean size), and too low in each. On the same structures the error was 0.26 eV (77%) in HSE06-D3(BJ), 0.21 eV (62%) in rev-vdW-DF2, 0.19 eV (57%) in RPBE. An apparent activation energy of sticking is only a rough measure of the saddle's energy from the gas. RPBE has no dispersion term, so can put a state that dispersion binds, as it does a large adsorbed molecule, far too high. The methods' agreement is therefore also counted without it."}], "members": [{"member": "at two bonded surface atoms (bare Si and bare Si)", "r²SCAN+rVV10": -2.28, "CCSD(T) on a cluster": -2.32, "HSE06-D3(BJ)": -2.43, "rev-vdW-DF2": -2.1, "RPBE": -1.3, "ωB97M-V on a cluster": -2.34}, {"member": "at two top atoms that face each other across a trough (bare Si and bare Si)", "r²SCAN+rVV10": -2.3, "HSE06-D3(BJ)": -2.54, "rev-vdW-DF2": -2.33, "RPBE": -1.52}], "agreement": {"margin": 0.03, "all methods but CCSD(T) on a cluster and RPBE and ωB97M-V on a cluster": {"on_each_member's_sign": {"agree": 2, "disagree": 0}, "on_each_pair's_order": {"agree": 0, "disagree": 0, "too_close_to_tell": 1}}, "all methods": {"on_each_member's_sign": {"agree": 2, "disagree": 0}, "on_each_pair's_order": {"agree": 0, "disagree": 0, "too_close_to_tell": 1}}, "HSE06-D3(BJ) against r²SCAN+rVV10": {"on_each_member's_sign": {"agree": 2, "disagree": 0}, "on_each_pair's_order": {"agree": 0, "disagree": 0, "too_close_to_tell": 1}, "mean_difference": -0.195, "mean_absolute_difference_as_percent_of_the_mean_size": 8.5, "mean_absolute_difference_in_changes_between_members_as_percent_of_their_mean_size": null}, "rev-vdW-DF2 against r²SCAN+rVV10": {"on_each_member's_sign": {"agree": 2, "disagree": 0}, "on_each_pair's_order": {"agree": 0, "disagree": 0, "too_close_to_tell": 1}, "mean_difference": 0.075, "mean_absolute_difference_as_percent_of_the_mean_size": 4.6, "mean_absolute_difference_in_changes_between_members_as_percent_of_their_mean_size": null}, "RPBE against r²SCAN+rVV10": {"on_each_member's_sign": {"agree": 2, "disagree": 0}, "on_each_pair's_order": {"agree": 0, "disagree": 0, "too_close_to_tell": 1}, "mean_difference": 0.88, "mean_absolute_difference_as_percent_of_the_mean_size": 38.4, "mean_absolute_difference_in_changes_between_members_as_percent_of_their_mean_size": null}}}]}